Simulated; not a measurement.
{"formula": "Ta2NbSe2S4", "space_group": "P3m1", "property": "Bader charges", "method": {"name": "r²SCAN+rVV10, with Bader's analysis of the density", "program": "our DFT code", "known_error": "In our tests on over 100 crystals, our DFT code's and VASP's mean charges of an element differed by 0.01 e in the median, and by about 0.3 e at most, in perchlorates, where our DFT code's match a calculation with all the electrons."}, "notes": ["A Bader charge is not an oxidation state: in a salt it's usually smaller, and in an alloy it also counts how the atoms share the space.", "Our own script averages the atoms' charges, and gives any maximum of the density on a bond between two like atoms of a non-metal or metalloid to those atoms.", "Electrons between the atoms, as in an electride, count as an atom's unless the density has a maximum there.", "The values leave out spin–orbit coupling.", "The remaining notes are on the crystal's structure and ground state.", "r²SCAN+rVV10 can give a metal moments that are too large, or that the real one lacks, and can choose the wrong order."], "caution": "The crystal's structure or ground state is in some doubt; see the notes after the results.", "structure": {"cell": {"a": 3.37, "c": 19.372}, "sites": [["Ta", "1a", 0, 0, 0], ["Ta", "1b", "1/3", "2/3", 0.3166], ["Nb", "1a", 0, 0, 0.6455], ["Se", "1b", "1/3", "2/3", 0.5576], ["Se", "1b", "1/3", "2/3", 0.7334], ["S", "1a", 0, 0, 0.2371], ["S", "1a", 0, 0, 0.3963], ["S", "1b", "1/3", "2/3", 0.0796], ["S", "1b", "1/3", "2/3", 0.9203]], "relaxed_in": "r²SCAN+rVV10", "starting_structure": "a calculated one from the Alexandria database"}, "values": {"mean_charges_e": {"Ta": 1.88, "Nb": 1.49, "Se": -0.73, "S": -0.95}, "mean_basin_volumes_Å3": {"Ta": 12.8, "Nb": 13.5, "Se": 27.0, "S": 24.4}}, "ground_state": {"method": "r²SCAN+rVV10", "program": "our DFT code", "energy_above_hull_meV_per_atom": 22, "magnetic_order": "ferromagnetic", "kind_of_order_is_decided_in_this_method": false}, "notes_on_the_results": {"notes": ["The remaining notes are on the crystal's structure and ground state.", "The magnetic order is undecided, since the lowest states are too close to rank with confidence."]}, "run_times": {"this_property": ["Our DFT code, r²SCAN+rVV10 single point with Bader charges (9 atoms, 450 k-points, spin-polarised): 59 s on 16 vCPUs (AMD EPYC)."]}}